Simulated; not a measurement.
{"formula": "CsDyCdTe3", "space_group": "Cmcm", "property": "surface energy and band edges", "of": {"face": "(0 1 1)", "termination": "Cd, with Te at 1.01 Å beneath it as cut"}, "method": {"name": "r²SCAN+rVV10 on a slab, with HSE06 for the band edges that are marked so", "program": "our DFT code", "known_error": "In our tests on ten faces, ionisation energies were on average 0.4 eV off in HSE06 and 0.8 in r²SCAN, and up to 1.1 and 1.7 too low (MgO), and seven faces' affinities 0.3 and 0.4 eV off on average, and up to 0.9 and 1.2; the surface energy is untested."}, "notes": ["The cut isn't flat, but goes round some atoms.", "The cut breaks 6.5 Cs–Te (3.92 to 4.04 Å), 2.2 Cd–Te (2.79 Å) and 2.2 Dy–Te (3.13 Å) bonds per nm², for the two new faces together.", "The band edges leave out the 4f levels of Dy, which may really lie in the gap and set the ionisation energy or the affinity.", "The slab is bare and stoichiometric. A learned potential (PET-OMat) chose its cut and starting positions, from which r²SCAN+rVV10 relaxed it, with its middle held. A reconstruction may have been missed.", "The remaining notes are on the crystal's structure and ground state.", "Dy is calculated as trivalent, with its 4f electrons held in the core, so their moment and levels are left out. Its PAW file is pslibrary's, regenerated with an added f projector that was set by agreement with VASP.", "The gap in r²SCAN+rVV10 is typically 20 to 30% too narrow, by our tests.", "With spin–orbit coupling a gap in r²SCAN+rVV10 is usually too narrow, so it needn't be nearer the real one than the gap without.", "The ground state's values with spin–orbit coupling are our DFT code's without it, plus the changes that VASP finds in r²SCAN, since our DFT code can't add it with our PAW files that hold 4f electrons in the core."], "caution": "The crystal's structure or ground state is in some doubt; see the notes after the results.", "structure": {"cell": {"a": 4.488, "b": 16.724, "c": 11.759}, "sites": [["Cs", "4c", 0, 0.2514, 0.25], ["Dy", "4a", 0, 0, 0], ["Cd", "4c", 0, 0.5412, 0.25], ["Te", "4c", 0, 0.9358, 0.25], ["Te", "8f", 0, 0.3753, 0.545]], "relaxed_in": "r²SCAN+rVV10", "starting_structure": "a calculated one from the Materials Project", "slab": {"atoms": 60, "thickness_A": 24.0, "surface_cell": {"a": 4.49, "b": 20.44, "gamma": 90.0}}}, "values": {"surface_energy_J_per_m2": 0.42, "ionisation_energy_eV": 4.86, "electron_affinity_eV": 3.04, "ionisation_energy_hse06_eV": 5.03, "electron_affinity_hse06_eV": 2.84, "gap_at_face_eV": 1.82, "tensile_surface_stress_averaged_over_directions_N_per_m": 0.1, "outer_atoms_move_out_from_slab_middle_A": {"Cd": -0.3}}, "ground_state": {"method": "r²SCAN+rVV10", "program": "our DFT code", "energy_above_hull_meV_per_atom": 0, "magnetic_order_without_4f_moments": "none"}, "notes_on_the_results": {"notes": ["The values leave out spin–orbit coupling, which takes the crystal's gap from 1.82 to 1.57 eV, and can move both band edges.", "The remaining notes are on the crystal's structure and ground state.", "The ground state's band edges weren't searched for again with spin–orbit coupling, so its gap with that may be too wide."]}, "run_times": {"this_property": ["The learned potential PET-OMat, first guess at the structure, which DFT may not use (12 atoms): 10 s on 4 vCPUs (AMD EPYC).", "The learned potential PET-OMat, screening and relaxations of candidate slabs, 3 runs (at most 128 atoms): from 73 s (1 face) to 5.2 min (14 faces) on 16 vCPUs (AMD EPYC), summing to 8.2 min.", "Our DFT code, r²SCAN+rVV10 relaxation in a fixed cell, 6 runs (4 k-points, cell with vacuum): from 37 s (36 atoms, 5 steps) to 2.5 min (72 atoms, 5 steps) on 16 vCPUs (AMD EPYC), summing to 7.6 min.", "Our DFT code, r²SCAN+rVV10 single point, 4 runs: from 11 s (12 atoms, 25 k-points) to 1.7 min (48 atoms, 6 k-points, cell with vacuum) on 4 vCPUs, summing to 2.6 min.", "Our DFT code, r²SCAN+rVV10 single point, 12 runs: from 13 s (24 atoms, 24 k-points) to 4.3 min (36 atoms, 52 k-points, cell with vacuum) on 16 vCPUs, summing to 12 min.", "Our DFT code, r²SCAN+rVV10 single point with band energies, 3 runs (cell with vacuum): from 1.7 min (60 atoms, 5 k-points, bands at 15 k-points) to 3.7 min (72 atoms, 6 k-points, bands at 17 k-points) on 16 vCPUs (AMD EPYC), summing to 7.4 min.", "Our DFT code, r²SCAN+rVV10 single point with band energies, 2 runs (12 atoms, bands at 1 k-point): 14 s (20 k-points) and 15 s (24 k-points) on 4 vCPUs (Intel Xeon).", "Our DFT code, HSE06 single point with band energies (12 atoms, 24 k-points, bands at 1 k-point): 3.1 min on 16 vCPUs (AMD EPYC).", "Our DFT code, HSE06 single point, 3 runs (cell with vacuum): from 11 min (36 atoms, 3 k-points) to 3.2 h (48 atoms, 4 k-points) on 32 vCPUs, summing to 4.6 h.", "Together these used 158 vCPU-hours.", "These runs were for 4 cuts of its faces together."]}}